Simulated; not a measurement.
{"property": "adsorption energy", "adsorbate": "SiH4", "adsorbate_name": "silane", "adsorbate_formula": "H4Si", "surface": "bare amorphous HfO₂", "series": ["Adsorption of the hydrides of Si, P, S and Cl on bare amorphous HfO₂, changing the element", "Adsorption of SiH4 on bare HfO₂, changing its form and face", "Adsorption of SiH4 on amorphous HfO₂, changing how the surface is ended"], "definition": "The energy of the slab with one adsorbate, less those of the relaxed clean slab and the free adsorbate, so that a negative one means binding. It has no zero-point, thermal or spin–orbit term.", "method": "Plane-wave PAW DFT, with a dipole correction and Gaussian smearing of 0.01 eV, extrapolated to none. r²SCAN+rVV10 relaxed the slabs at a cutoff of 570 eV with the Γ point. rev-vdW-DF2, RPBE-D3, HSE06-D3 and ωB97M-V are self-consistent single points on those structures, at 510 eV (570 for ωB97M-V). D3 is the dftd3 library's, with zero damping for RPBE and Becke–Johnson damping for HSE06. The free adsorbate is in a box, at Γ. The DFT code's cutoffs are the middle of a smooth edge, and its single points have its search for lower electronic states. The slab's runs have no spin, and that with the adsorbate was tested for a magnetic state.", "slab": "The slab was cut from a glass that the learned potential PET-MAD-S 1.6 quenched from the melt, and that r²SCAN+rVV10 relaxed to zero stress. Its lower part is held, and carries three split water molecules. That potential placed the water, and annealed the slab, and r²SCAN+rVV10 then chose among several forms. Its cell has 59 O, 28 Hf and 6 H, and one adsorbate on one side, which is 0.84 per nm².", "search": "The learned potential PET-MAD with D3 proposed poses from 80 starts and 48 further moves, and a second search proposed other sites for a product. DFT took a few steps in 12 trials, and went on to relax 3. The search was for the whole molecule, and didn't look for its reactions, whose products may lie much lower. Starts were put in contact, so a barrier may lie between the gas and a structure here.", "known_errors": "Against 25 measured energies of small molecules on bare MgO, TiO₂ and ZnO, r²SCAN+rVV10 passed our check. It missed them by 0.12 eV on average (20% of their mean), always binding too strongly, and changes between like cases by 0.08 eV (23%). The other methods' errors in the energies were 9% in rev-vdW-DF2, 17% in RPBE-D3, 24% in HSE06-D3 and 19% in ωB97M-V. None of those adsorbates had Si, so this case counts as unchecked. In 76 adsorptions of molecules on silicon and, less often, its oxide and nitride, mostly weak ones, the mean differences from our values corrected to CCSD(T) were 8% (0.05 eV) for r²SCAN+rVV10, 10% for rev-vdW-DF2, 12% for ωB97M-V, 15% for RPBE-D3 and 17% for HSE06-D3. In 70 random cases, two searches that were at least as thorough as this one differed by over 0.05 eV in five (by up to 1.2 eV, or about 50%), and in a sixth only one of them found a minimum with the molecule whole. So a lower structure is missed in a few per cent or more. In 25 cases, 1.3 to 2 times the area moved the energy by 0.02 eV on average (1%), and 0.19 at most. In 27 cases on nine crystalline faces, a slab half as thick again moved it by 0.01 eV on average (1%) and 0.08 at most, but on rutile TiO₂(110) the thickness moved it by up to 0.3 eV (12%). ", "notes": ["This is one patch of 1.2 nm² of one glass, whose sites differ from each other and from other patches'."], "adsorption_energy_eV": {"r²SCAN+rVV10": -0.87, "rev-vdW-DF2": -0.56, "RPBE-D3": -0.4, "HSE06-D3": -1.04, "ωB97M-V": -0.87}, "agreement": "The 5 functionals agree on the sign. They span 0.64 eV, or 74% of r²SCAN+rVV10's value.", "lower_product_from_another_start": {"about": "So in r²SCAN+rVV10 the whole adsorbate is at best metastable. The barrier to this wasn't calculated and may be high, and other products may lie lower.", "binding": "It is split into SiH3 (bonded to the surface's O) and H (bonded to the surface's Hf). Within the adsorbate 1 Si–H bond opened.", "energy_from_the_same_zero_eV": {"r²SCAN+rVV10": -1.5, "rev-vdW-DF2": -1.25, "RPBE-D3": -1.0, "HSE06-D3": -1.63, "ωB97M-V": -1.66}}, "log10_of_the_desorption_rate_per_s": {"about": "Only an estimate, which takes the binding energy for the barrier. Its prefactor of 1e15 per second is assumed, and could be off by two or three powers of ten. Each 0.1 eV of error in the energy is about another, and r²SCAN+rVV10 mostly binds too strongly, so the true rate is probably higher, and may lie outside the range. A reaction may come first.", "150 °C": {"r²SCAN+rVV10": 5, "range_over_the_functionals": [3, 10]}, "300 °C": {"r²SCAN+rVV10": 7, "range_over_the_functionals": [6, 11]}}, "in_r²SCAN+rVV10": {"geometry": {"about": "A bond here is a distance within 0.4 Å of the sum of two covalent radii, or 0.3 Å with H.", "binding": "2 of its H are each bonded to 1 Hf of the surface; its Si is bonded to 1 Hf and 1 O of the surface.", "bonds_to_the_surface": {"adsorbate H (which had bonds to 1 Si) to surface Hf (which had bonds to 6 O)": {"ang": [1.94, 2.12], "bond_index_ICOBI": [0.35, 0.29]}, "adsorbate Si (which had bonds to 4 H) to surface O (which had bonds to 2 Hf)": {"ang": [1.74], "bond_index_ICOBI": [0.6]}, "adsorbate Si (which had bonds to 4 H) to surface Hf (which had bonds to 6 O)": {"ang": [2.85], "bond_index_ICOBI": [0.2]}}, "height_of_its_lowest_Si_over_the_outermost_O_ang": 0.01, "its_most_changed_bonds_free_and_adsorbed_ang": {"Si–H": [[1.481, 1.673], [1.481, 1.634], [1.481, 1.487], [1.481, 1.485]]}, "largest_move_in_the_slab_but_for_H_ang": {"O": 0.5}, "shortest_distance_to_its_periodic_images_ang": 8.64}, "parts_of_the_energy_eV": {"straining_the_slab": 1.54, "straining_the_adsorbate": 2.35, "joining_the_two_in_those_shapes": -4.76}, "rVV10's_term_within_the_whole_eV": -0.28, "bader_charges_e": {"net_on_the_adsorbate's_atoms": 0.2, "at_its_closest_bonds_before_and_after": {"surface O (which had bonds to 2 Hf)": [-1.26, -1.51], "adsorbate Si (which had bonds to 4 H)": [2.77, 2.94], "adsorbate H (which had bonds to 1 Si)": [-0.69, -0.67], "surface Hf (which had bonds to 6 O)": [2.65, 2.58]}}, "dipole_of_the_free_adsorbate_debye": 0.0, "shift_of_the_vacuum_level_on_adsorption_eV": 0.26, "vibrations": {"about": "Harmonic and unscaled. The slab is fixed but for atoms bonded to the adsorbate (unless 6.5 or more times as heavy as their partner), so some modes are partly the slab's. The zero-point change is with all of it fixed. The adsorbed list has only modes with over 12% of their kinetic energy on the adsorbate, so it may lack the Si–O stretching against the surface, in which mostly the slab's lighter atom moves. Modes against the surface are rough, and those under 100 cm⁻¹ aren't listed.", "free_per_cm": [2243, 2243, 2242, 2233, 977, 977, 908, 907, 907], "adsorbed_per_cm": [2200, 2177, 1676, 1556, 1297, 1206, 1057, 1004, 894, 802, 728, 645, 595, 393, 345, 279, 214, 196, 171, 156, 138], "change_of_zero_point_energy_on_adsorption_eV": 0.14}, "other_relaxed_structures": [{"binding": "Its Si is bonded to 1 Hf of the surface; 1 of its H is bonded to 1 Hf of the surface.", "closest_bonds": ["adsorbate Si (which had bonds to 4 H) to surface Hf (which had bonds to 5 O), 3.03 Å", "adsorbate H (which had bonds to 1 Si) to surface Hf (which had bonds to 5 O), 2.34 Å"], "energy_from_the_same_zero_eV": -0.63}], "structure": {"about": "In Å, from the slab's nearest atom, with z along the outward normal.", "cell_ang": [[11.045, 0.0, 0.0], [-0.301, 10.819, 0.0], [0.0, 0.0, 28.0]], "adsorbate": ["Si -1.32 1.00 0.55", "H -2.39 -0.04 0.55", "H -0.42 2.26 0.04", "H -1.06 1.36 1.97", "H -2.44 2.16 0.10"], "nearest_atoms_of_the_slab": ["O 0.00 0.00 0.00", "Hf -1.33 2.97 -1.52", "O 1.78 2.81 0.53", "O -1.59 0.92 -1.78", "O 0.63 2.81 -2.00", "Hf 1.84 1.08 -0.45", "O -4.23 -0.60 -1.29", "O -2.22 4.77 -0.92", "O -3.27 2.87 -2.52", "O -1.78 -2.53 -0.81", "Hf 1.94 4.13 -0.88", "Hf -0.54 -0.92 -1.93", "Hf -3.50 0.79 -2.72", "O 0.35 5.33 -0.99", "O 1.31 -0.03 -2.14", "Hf -3.65 -2.48 -1.90", "O -2.38 -1.19 -2.97", "Hf -3.84 4.87 -2.13"]}}, "orbital_levels_from_the_vacuum_eV": {"about": "A thin slab's edges differ from a thick crystal's, and may be those of either face. An empty level within 1.2 eV of the vacuum is left out.", "r²SCAN+rVV10": {"clean_slab_over_the_whole_zone": {"highest_filled": -7.07, "lowest_empty": -2.8}, "free_adsorbate": {"highest_filled": -8.83}, "with_the_adsorbate_on_the_mesh": {"highest_filled": -6.75, "lowest_empty": -3.07, "shares_of_those_on_the_adsorbate": [0.63, 0.0]}}, "HSE06": {"clean_slab_over_the_whole_zone": {"highest_filled": -7.76, "lowest_empty": -2.43}, "free_adsorbate": {"highest_filled": -9.45}, "with_the_adsorbate_on_the_mesh": {"highest_filled": -7.25, "lowest_empty": -2.69, "shares_of_those_on_the_adsorbate": [0.67, 0.0]}}}, "runs_below": "They are those on the slab with its adsorbate, and any that ran out of memory. The references' had like inputs, and are left out with their warnings. The first steps were stopped after six on purpose, which the DFT code can call a failure.", "run_times": ["search for poses with the learned potential PET-MAD-S 1.6.0 and D3 (98 atoms): 905 s on 16 vCPUs (Intel Xeon).", "r²SCAN+rVV10 first steps from several poses in the DFT code, 4 runs (98 atoms): 209 to 547 s each on 8 vCPUs (AMD EPYC, Intel Xeon).", "r²SCAN+rVV10 relaxation, 2 runs (98 atoms): 81 to 193 s each on 8 vCPUs (AMD EPYC).", "relaxations with a learned potential, and not DFT (98 atoms): 14 s on one shared H100.", "r²SCAN+rVV10 forces at displaced structures, for vibrations, in the DFT code (98 atoms): 1,794 s on 8 vCPUs (AMD EPYC).", "r²SCAN+rVV10 single point, 3 runs (98 atoms): 206 to 292 s each on 8 vCPUs (AMD EPYC).", "rev-vdW-DF2 and RPBE single points, 2 runs (98 atoms): 49 to 52 s each on 8 vCPUs (AMD EPYC).", "HSE06 single point, 2 runs (98 atoms): 15 to 19 s each on one H200.", "ωB97M-V single point, 2 runs (98 atoms): 24 to 28 s each on one H200."]}